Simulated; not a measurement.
{"formula": "Y2TeSe2", "space_group": "Immm", "property": "band gap", "method": {"name": "HSE06, without phonons or spin–orbit coupling, but for the values that name the coupling", "program": "dft", "known_error": "In our tests on 150 semiconductors to which it gave 1 to 4 eV, HSE06 missed the measured gap by 0.3 eV on average, and was up to about 1 eV too narrow in ionic ones."}, "notes": ["The change that spin–orbit coupling makes to the gap is from HSE06 made self-consistent with it.", "In our tests on 16 gaps under 4 eV, HSE06 with the coupling was 0.2 eV narrower than measured on average, and it can be 1 eV narrower in an ionic crystal.", "Coordinates of k are in the reciprocal axes of the conventional cell."], "structure": {"cell": {"a": 4.225, "b": 5.631, "c": 13.301}, "sites": [["Y", "4i", 0, 0, 0.1658], ["Te", "2b", 0, 0.5, 0.5], ["Se", "4j", 0.5, 0, 0.3096]], "relaxed_in": "r²SCAN+rVV10", "starting_structure": "a calculated one, made by putting other elements into a structure from the Materials Project or the Crystallography Open Database and relaxing it with the learned potential PET-OMat"}, "values": {"band_gap_eV": 2.14, "gap_type": "indirect", "valence_top_at": "Γ", "conduction_bottom_at": "zone-boundary point k = (0, 0, 1)", "least_direct_gap_eV": 2.55, "least_direct_gap_at": "zone-boundary point k = (0, 0.5, 0.5)", "band_gap_with_spin_orbit_eV": 1.96, "least_direct_gap_with_spin_orbit_eV": 2.48}, "ground_state": {"method": "r²SCAN+rVV10", "program": "dft", "energy_above_hull_meV_per_atom": 14, "band_gap_eV": 1.74, "band_gap_with_spin_orbit_eV": 1.59, "magnetic_order": "none"}, "run_times": {"this_property": ["HSE06 single point with band energies, 2 runs (5 atoms): 11 s (32 k-points, bands at 1 k-point) and 21 s (72 k-points, bands at 6 k-points) on 16 vCPUs (AMD EPYC).", "HSE06+SOC single point with band energies (5 atoms, 32 k-points, bands at 1 k-point): 55 s on 16 vCPUs (AMD EPYC).", "Together these used 23 vCPU-minutes."]}}